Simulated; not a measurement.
{"formula": "Y3Zn4Ga4", "space_group": "Immm", "property": "orbital make-up of the electronic states", "method": {"name": "r²SCAN, with Löwdin's projections of the states", "program": "our DFT code", "known_error": "In our tests on 61 crystals, our DFT code and VASP agreed within 0.05 eV on a centre and 1 point on a share nine times in ten, but another choice of orbitals often changes a share by 10 to 60% of itself, and typically moves a centre by 0.1 eV, or by 0.3 for an early metal's d and 0.7 for a metal's p."}, "notes": ["Our DFT code projects the states on free atoms' orbitals, made orthogonal by Löwdin's method, and our own script averages over energy, so counts and shares are approximate.", "A shell's centre is the mean energy of the middle 80% of its filled states, over all its element's atoms, and its marks are the means around their 10% and 90% points. Its count includes its share of the bonds, so a formally empty shell has one too.", "In our tests against measurement (in arXiv:1505.05245 and arXiv:2007.11150), r²SCAN put the d states of Zn and Cd 1.6 to 3.2 eV too high.", "Energies are from the Fermi level, and states are counted down to −17 eV. A shell may have gaps between its marks, so its centre is a mean and needn't be a level. Weight in a distant band can pull a mark far out, and the centre too.", "Densities of states are of both spins, and are converged to about 5%, except beside narrow peaks and in dips. Those at the Fermi level are averaged over about 0.1 eV, so beside a steep edge they take in its tail.", "The rest of the states lies in shells that aren't named, such as most elements' outer s, or in no orbital, as between the atoms. Most metals' empty p shells aren't projected on, so their neighbours' counts and shares take in part of that weight.", "The d shell of Y is wide enough to take in part of the neighbours' states, so its weight in the filled states and at the Fermi level can be too high."], "values": {"filled_shells": {"Y 4d": {"electrons_per_atom": 2.2, "centre_eV": -2.09, "lower_mark_eV": -6.7, "upper_mark_eV": -0.2}, "Zn 3d": {"electrons_per_atom": 9.9, "centre_eV": -7.53, "lower_mark_eV": -7.9, "upper_mark_eV": -7.2}, "Ga 4s": {"electrons_per_atom": 1.3, "centre_eV": -6.82, "lower_mark_eV": -9.0, "upper_mark_eV": -2.8}, "Ga 4p": {"electrons_per_atom": 3.0, "centre_eV": -2.54, "lower_mark_eV": -6.5, "upper_mark_eV": -0.6}}, "states_at_the_fermi_level_per_eV_per_atom": 0.44, "mean_states_per_eV_per_atom_in_ranges_from_the_fermi_level": {"−1.5 to 0 eV": 0.51, "−0.3 to 0 eV": 0.49, "0 to 0.3 eV": 0.41, "0 to 1.5 eV": 0.3}, "shares_at_the_fermi_level_percent": {"Y 4d": 58, "Ga 4p": 28, "Zn 3d": 1, "Ga 4s": 1, "the rest": 12}, "states_at_the_fermi_level_per_eV_per_atom_of_its_element": {"Y 4d": 0.94, "Zn 3d": 0.014, "Ga 4s": 0.013, "Ga 4p": 0.34}}, "structure": {"cell": {"a": 3.96, "b": 4.217, "c": 25.457}, "sites": [["Y", "2a", 0, 0, 0], ["Y", "4j", 0.5, 0, 0.3521], ["Zn", "4i", 0, 0, 0.252], ["Zn", "4j", 0.5, 0, 0.0955], ["Ga", "4i", 0, 0, 0.4511], ["Ga", "4j", 0.5, 0, 0.1905]], "relaxed_in": "r²SCAN", "starting_structure": "a calculated one from the Alexandria database"}, "ground_state": {"method": "r²SCAN", "program": "our DFT code", "energy_above_hull_meV_per_atom": 35, "magnetic_order": "none"}, "notes_on_the_results": {"notes": ["Within 1.5 eV of the Fermi level the density of states, per eV and atom and averaged over about 0.1 eV, is highest (0.53) at −1.20 eV. Within 1.5 eV of the Fermi level it is lowest (0.093) at the upper end of that range.", "The remaining notes are on the crystal's structure and ground state.", "The crystal lies 35 meV per atom above another structure of this formula, one built by analogy with a form of Dy₃Zn₄Ga₄, in space group Immm too but with its atoms arranged differently."]}, "run_times": {"this_property": ["Our DFT code, r²SCAN single point with density of states (11 atoms, 9×9×9 k-mesh, 17×17×17 k-mesh for the density of states): 65 s on 16 vCPUs (AMD EPYC)."]}}